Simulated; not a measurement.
{"formula": "Y2Fe17C3", "space_group": "R-3m", "property": "surface energy and work function", "of": {"face": "(1 0 -1 1)", "terminations": ["Fe, with Fe at 0.32 Å and Fe4C at 0.94 Å beneath it as cut", "2 Fe, with YFe2 at 0.38 Å beneath it as cut"]}, "method": {"name": "r²SCAN on a slab", "program": "dft", "known_error": "In our r²SCAN tests on four faces of Fe and Ni, work functions were 0.25 to 1.0 eV too low, and Fe's mean surface energy matched measurement; other magnets' are untested."}, "notes": ["The slab was started in the crystal's magnetic order, and no other was tried at the face.", "The surface stress is rough: in our test on one face of a metal, it went from 0.8 to 1.9 N/m with the mesh and the thickness.", "The moments are sizes, for each element's outermost atoms, however deep those lie. Each is within a sphere whose radius is about 0.4 of its atom's shortest bond, so a change in that bond at the face changes the value by that alone.", "The cut breaks 44.7 Fe–Fe (2.46 to 2.75 Å), 11.8 Y–Fe (3.08 to 3.19 Å) and 2.4 Y–C (2.52 Å) bonds per nm², for the two new faces together.", "The slab's two sides differ, so its energy and stress are their means, and any pair of numbers is in the order of the terminations.", "The slab is bare and stoichiometric. A learned potential (PET-OMat) chose its cut and starting positions, from which r²SCAN relaxed it, with its middle held. A reconstruction may have been missed, and no other thickness was tried.", "The remaining notes are on the crystal's structure and ground state.", "r²SCAN puts the magnetic metals Cr, Fe and Co too low in energy beside many of their compounds, so one that has been made can seem unstable, most of all where that element is among its competing phases.", "r²SCAN can give a metal moments that are too large, or that the real one lacks, and can choose the wrong order."], "structure": {"cell": {"a": 8.713, "c": 12.534}, "sites": [["Y", "6c", 0, 0, 0.3419], ["Fe", "6c", 0, 0, 0.0961], ["Fe", "9d", 0.5, 0, 0.5], ["Fe", "18f", 0.2835, 0, 0], ["Fe", "18h", 0.1626, 0.8374, 0.1795], ["C", "9e", 0.5, 0, 0]], "relaxed_in": "r²SCAN", "starting_structure": "a calculated one from the Materials Project", "slab": {"atoms": 44, "thickness_A": 12.9, "surface_cell": {"a": 6.54, "b": 6.54, "gamma": 96.4}}}, "values": {"mean_surface_energy_J_per_m2": 2.34, "work_function_eV": [4.07, 3.82], "mean_tensile_surface_stress_averaged_over_directions_N_per_m": 1.1, "outer_atoms_move_out_from_slab_middle_A": [{"Fe": -0.07}, {"Fe": 0.02}], "moment_within_spheres_of_topmost_atoms_μB": [{"Fe": 2.57}, {"Fe": 2.56}], "their_moment_within_spheres_in_the_crystal_μB": [{"Fe": 2.52}, {"Fe": 2.35}]}, "ground_state": {"method": "r²SCAN", "program": "dft", "energy_above_hull_meV_per_atom": 49, "magnetic_order": "ferromagnetic"}, "notes_on_the_results": {"notes": ["Another cut of this face gives 2.43 J/m², as the mean of its two sides."]}, "run_times": {"this_property": ["The learned potential PET-OMat, first guess at the structure, which DFT may not use (22 atoms): 9 s on 4 vCPUs (AMD EPYC).", "The learned potential PET-OMat, screening and relaxations of candidate slabs, 3 runs (at most 96 atoms): from 51 s (1 face) to 4.2 min (9 faces) on 16 vCPUs (AMD EPYC), summing to 6.8 min.", "r²SCAN relaxation in a fixed cell, 4 runs (spin-polarised, cell with vacuum, 5 steps): from 5.0 min (44 atoms, 36 k-points) to 11 min (88 atoms, 20 k-points) on 16 vCPUs (Intel Xeon), summing to 32 min.", "r²SCAN single point, 8 runs (spin-polarised): from 3.4 min (44 atoms, 81 k-points, cell with vacuum) to 16 min (88 atoms, 42 k-points, cell with vacuum) on 16 vCPUs (Intel Xeon), summing to 60 min.", "Together these used 27 vCPU-hours.", "These runs were for 4 cuts of its faces together."]}}